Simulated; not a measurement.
{"formula": "AlF3", "space_group": "Pm-3m", "property": "surface energy and band edges", "of": {"face": "(1 1 0)", "termination": "half a plane of F, with AlF at 1.27 Å beneath it as cut"}, "method": {"name": "r²SCAN on a slab, with HSE06 for the band edges that are marked so", "program": "dft", "known_error": "In our tests on ten faces, ionisation energies were on average 0.4 eV off in HSE06 and 0.8 in r²SCAN, and up to 1.1 and 1.7 too low (MgO), and seven faces' affinities 0.3 and 0.4 eV off on average, and up to 0.9 and 1.2; the surface energy is untested."}, "notes": ["The band edges are the crystal's own, and leave out the face's states in the gap.", "The cut leaves half of one plane on each side, and a face that ends in a whole plane can have very different values.", "The cut breaks 10.9 Al–F (1.80 Å) bonds per nm², for the two new faces together.", "The slab is bare and stoichiometric. A learned potential (PET-OMat) chose its cut and starting positions, from which r²SCAN relaxed it, with its middle held. A reconstruction may have been missed.", "The remaining notes are on the crystal's structure and ground state.", "A real form can lie above another if it is made at high pressure or temperature. DFT can also misrank two forms, as r²SCAN puts rutile above anatase, and hcp Co above bcc.", "The gap of a halide in r²SCAN is typically 25 to 35% too narrow, by our tests."], "caution": "Some of these results are doubtful; see the notes after them.", "structure": {"cell": {"a": 3.596}, "sites": [["Al", "1a", 0, 0, 0], ["F", "3d", 0.5, 0, 0]], "relaxed_in": "r²SCAN", "starting_structure": "a calculated one from the Materials Project", "slab": {"atoms": 32, "thickness_A": 20.3, "surface_cell": {"a": 3.6, "b": 5.08, "gamma": 90.0}}}, "values": {"surface_energy_J_per_m2": 1.09, "ionisation_energy_eV": 12.99, "electron_affinity_eV": 4.33, "ionisation_energy_hse06_eV": 14.19, "electron_affinity_hse06_eV": 4.07, "gap_at_face_eV": 6.57, "filled_surface_states_above_valence_top_eV": 2.09, "tensile_surface_stress_averaged_over_directions_N_per_m": -1.0, "outer_atoms_move_out_from_slab_middle_A": {"F": 0.2}}, "ground_state": {"method": "r²SCAN", "program": "dft", "energy_above_hull_meV_per_atom": 10, "magnetic_order": "none"}, "notes_on_the_results": {"notes": ["The gap is wider than any in our tests, so the band edges may be off by more than in those.", "The surface stress isn't converged with thickness: a thinner slab gives -0.3 N/m.", "The remaining notes are on the crystal's structure and ground state.", "The crystal lies 10 meV per atom above another structure of this formula, a measured one (COD 1000467) in space group R-3c."]}, "run_times": {"this_property": ["The learned potential PET-OMat, first guess at the structure, which DFT may not use (4 atoms): 11 s on 4 vCPUs (Intel Xeon).", "The learned potential PET-OMat, screening and relaxations of candidate slabs, 3 runs (at most 128 atoms): from 46 s (1 face) to 5.4 min (7 faces) on 16 vCPUs (AMD EPYC), summing to 8.6 min.", "r²SCAN relaxation in a fixed cell, 6 runs (cell with vacuum): from 13 s (32 atoms, 16 k-points, 6 steps) to 44 s (88 atoms, 6 k-points, 6 steps) on 16 vCPUs (AMD EPYC), summing to 2.1 min.", "r²SCAN single point, 10 runs: from 6 s (4 atoms, 240 k-points) to 41 s (56 atoms, 4 k-points, cell with vacuum) on 4 vCPUs, summing to 3.6 min.", "r²SCAN single point, 2 runs (9 k-points, cell with vacuum): 17 s (56 atoms) and 26 s (88 atoms) on 16 vCPUs (AMD EPYC).", "r²SCAN single point with band energies, 3 runs (cell with vacuum): from 24 s (48 atoms, 16 k-points, bands at 17 k-points) to 53 s (88 atoms, 9 k-points, bands at 16 k-points) on 16 vCPUs (AMD EPYC), summing to 1.7 min.", "r²SCAN single point with band energies, 2 runs (4 atoms, bands at 1 k-point): 5 s (108 k-points) and 5 s (128 k-points) on 4 vCPUs (AMD EPYC).", "HSE06 single point with band energies (4 atoms, 108 k-points, bands at 1 k-point): 4 s on 16 vCPUs (AMD EPYC).", "HSE06 single point, 3 runs (cell with vacuum): from 46 s (32 atoms, 9 k-points) to 8.3 min (56 atoms, 4 k-points) on 16 vCPUs (AMD EPYC), summing to 10 min.", "Together these used 6.5 vCPU-hours.", "These runs were for 3 cuts of its faces together."]}}